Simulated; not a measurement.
{"formula": "Dy3Au3Sb4", "space_group": "I-43d", "property": "orbital make-up of the electronic states", "method": {"name": "r²SCAN, with Löwdin's projections of the states", "program": "our DFT code", "known_error": "In our tests on 61 crystals, our DFT code and VASP agreed within 0.05 eV on a centre and 1 point on a share nine times in ten, but another choice of orbitals often changes a share by 10 to 60% of itself, and typically moves a centre by 0.1 eV, or by 0.3 for an early metal's d and 0.7 for a metal's p."}, "notes": ["Our DFT code projects the states on free atoms' orbitals, made orthogonal by Löwdin's method, and our own script averages over energy, so counts and shares are approximate.", "A shell's centre is the mean energy of the middle 80% of its filled states, over all its element's atoms, and its marks are the means around their 10% and 90% points. Its count includes its share of the bonds, so a formally empty shell has one too.", "Energies are from the valence-band top, and states are counted down to −12 eV, or −17 for Dy 5d, Sb 5s and Sb 5p. A shell may have gaps between its marks, so its centre is a mean and needn't be a level. Weight in a distant band can pull a mark far out, and the centre too.", "The shares of the highest filled and the lowest empty state are means over any states that are degenerate with them. Those within 0.3 eV can differ, since a flatter band nearby can outweigh that state.", "The rest of the states lies in shells that aren't named, such as most elements' outer s, or in no orbital, as between the atoms. Most metals' empty p shells aren't projected on, so their neighbours' counts and shares take in part of that weight.", "The d shell of Dy is wide enough to take in part of the neighbours' states, so its weight in the filled states can be too high.", "These states are calculated without spin–orbit coupling, which would split Au 5d and Sb 5p.", "The remaining notes are on the crystal's structure and ground state.", "Dy is calculated as trivalent, with its 4f electrons held in the core, so their moment and levels are left out. Its PAW file is pslibrary's, regenerated with an added f projector that was set by agreement with VASP.", "The ground state's values with spin–orbit coupling are our DFT code's without it, plus the changes that VASP finds in r²SCAN, since our DFT code can't add it with our PAW files that hold 4f electrons in the core."], "caution": "The crystal's structure or ground state is in some doubt; see the notes after the results.", "values": {"filled_shells": {"Dy 5d": {"electrons_per_atom": 2.1, "centre_eV": -2.63, "lower_mark_eV": null, "upper_mark_eV": -0.4}, "Au 5d": {"electrons_per_atom": 9.6, "centre_eV": -5.25, "lower_mark_eV": -6.0, "upper_mark_eV": -3.8}, "Sb 5s": {"electrons_per_atom": 1.6, "centre_eV": -9.23, "lower_mark_eV": -10.7, "upper_mark_eV": -3.6}, "Sb 5p": {"electrons_per_atom": 3.7, "centre_eV": -2.7, "lower_mark_eV": -6.1, "upper_mark_eV": -0.5}}, "shares_within_0.3_eV_of_the_valence_band_top_percent": {"Sb 5p": 57, "Dy 5d": 28, "Au 5d": 6, "Sb 5s": 1, "the rest": 8}, "shares_within_0.3_eV_of_the_conduction_band_bottom_percent": {"Dy 5d": 45, "Sb 5p": 23, "Au 5d": 8, "Sb 5s": 4, "the rest": 19}, "shares_of_the_highest_filled_state_percent": {"Sb 5p": 53, "Dy 5d": 36, "Au 5d": 3, "Sb 5s": 1, "the rest": 7}, "shares_of_the_lowest_empty_state_percent": {"Dy 5d": 51, "Sb 5p": 24, "Au 5d": 10, "the rest": 15}}, "structure": {"cell": {"a": 9.878}, "sites": [["Dy", "12a", 0.375, 0, 0.25], ["Au", "12b", 0.875, 0, 0.25], ["Sb", "16c", 0.0874, 0.0874, 0.0874]], "relaxed_in": "r²SCAN", "starting_structure": "a calculated one from the Materials Project"}, "ground_state": {"method": "r²SCAN", "program": "our DFT code", "energy_above_hull_meV_per_atom": 0, "magnetic_order_without_4f_moments": "none"}, "notes_on_the_results": {"notes": ["Part of Dy 5d lies far down, among the s bands, which pull its lower mark down to −7.7 eV, so that isn't given as a value.", "The remaining notes are on the crystal's structure and ground state.", "Without spin–orbit coupling, a narrow gap in r²SCAN of a compound of Sb, Te, Hg or Tl can be too wide as well as too narrow."]}, "run_times": {"this_property": ["Our DFT code, r²SCAN single point with density of states (20 atoms, 5×5×5 k-mesh, 8×8×8 k-mesh for the density of states): 51 s on 16 vCPUs (AMD EPYC)."]}}